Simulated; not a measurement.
{"material": "amorphous Sr₀.₈Zr₀.₂O₀.₈₇N₀.₂₂ on Si₃Ge", "family": "amorphous insulators on silicon, germanium and other cubic channels", "design": {"channel": "Si3Ge", "host": "Sr", "guest": "Zr", "share": 0.2, "nitrogen": 0.2}, "what": "one cell of amorphous Sr₀.₈Zr₀.₂O₀.₈₇N₀.₂₂", "formula": "Sr37Zr9N10O40", "method": "Quenched from the melt with the learned potential PET-MAD, which also gave the vibrations, and relaxed with its cell in r²SCAN (our DFT code). The gap with vibrations is from one snapshot, so its difference from the gap at rest is noisy. A gap is at Γ. It passes over one filled level for every 20 anions, and up to as many empty ones that are spread over fewer than ten atoms. The optical permittivity is from r²SCAN in VASP.", "check_against_measurements": {"summary": "This method failed its check, against internal photoemission from one group on 12 channels and photoemission from seven groups on silicon. Between channels, a change in the insulator's conduction edge over the channel's valence edge was 0.68 eV off (root mean square), where 0.5 was allowed and predicting no change gives 0.70. A change of insulator was 0.69 eV off for electrons, against 0.64, and 0.87 for holes, against 0.92. Without silica, both were about twice as far off as predicting no change. Against internal photoemission, the conduction edges of insulators other than silica lay 0.5 eV too low on silicon, on average, and 0.5 eV too high on germanium. Barriers for holes were 0.7 eV too high on average, and Al₂O₃'s and HfO₂'s on silicon 0.9 to 2.3 eV too high. Nine of the alloy channels weren't compared, SiGe among them. The channel's gap, which the barrier for electrons subtracts, is unchecked, as are the density, the permittivity and the bonds.", "properties": {}}, "caveats": ["By our own rule, a cell is partly crystallised if its cations' strongest Bragg peak is over half a perfect crystal's. Glassy ones have 0.15 to 0.4 of it, and some lie between.", "The hybrid's gaps of these glasses can miss those of real films by about 2 eV either way. Silica's is 9.9 eV against a measured 8.9 (Afanas'ev and Stesmans, 2000)."], "quench_ps": 13.8, "partly_crystallised": false, "gap_ev": {"r2scan": 1.531, "hse06": 2.228, "dielectric_dependent_pbe0": 3.081, "dielectric_dependent_pbe0_with_vibrations": 3.196}, "cations": {"Sr": {"anions_around": 5.108, "median_bond_angstrom": 2.527}, "Zr": {"anions_around": 4.667, "median_bond_angstrom": 2.08}}, "largest_force_left_ev_angstrom": 0.047, "structure_from_learned_potential": {"lattice_angstrom": [[12.454, 0.0, 0.0], [0.0, 12.454, 0.0], [0.0, 0.0, 12.454]], "sites_fractional": [["Sr", 0.2294, 0.7279, 0.4221], ["Sr", 0.3011, 0.6976, 0.1697], ["O", 0.1618, 0.9091, 0.4909], ["Sr", 0.2135, 0.2668, 0.6274], ["O", 0.1118, 0.6306, 0.786], ["N", 0.4077, 0.8589, 0.6218], ["O", 0.2299, 0.8623, 0.2755], ["Sr", 0.6289, 0.9537, 0.996], ["O", 0.4495, 0.7019, 0.3169], ["Sr", 0.2515, 0.2598, 0.3797], ["N", 0.4758, 0.7958, 0.0848], ["Zr", 0.0986, 0.7697, 0.8987], ["Sr", 0.7951, 0.5047, 0.2318], ["Zr", 0.5249, 0.695, 0.9526], ["O", 0.2434, 0.131, 0.7526], ["O", 0.4781, 0.27, 0.0219], ["O", 0.1282, 0.1299, 0.4575], ["N", 0.6795, 0.1504, 0.425], ["O", 0.7604, 0.2566, 0.9578], ["Zr", 0.7425, 0.2777, 0.3417], ["Sr", 0.5476, 0.5361, 0.3657], ["O", 0.908, 0.6608, 0.2142], ["Sr", 0.9866, 0.2157, 0.337], ["Zr", 0.323, 0.7571, 0.7059], ["Sr", 0.9899, 0.018, 0.5493], ["O", 0.1151, 0.9115, 0.9718], ["Sr", 0.4959, 0.1832, 0.3795], ["O", 0.6871, 0.8394, 0.6184], ["O", 0.6448, 0.6276, 0.4908], ["Sr", 0.7026, 0.4254, 0.9074], ["Sr", 0.0293, 0.5855, 0.0874], ["Sr", 0.9816, 0.8154, 0.3038], ["Sr", 0.8423, 0.1424, 0.8296], ["Sr", 0.9184, 0.3006, 0.0564], ["N", 0.2758, 0.1269, 0.0183], ["O", 0.6381, 0.6147, 0.2], ["O", 0.722, 0.9963, 0.8287], ["Sr", 0.88, 0.3509, 0.5972], ["O", 0.0299, 0.7015, 0.4459], ["O", 0.1749, 0.5719, 0.2574], ["Zr", 0.2188, 0.4312, 0.1793], ["Sr", 0.8238, 0.8385, 0.7833], ["Sr", 0.0346, 0.5067, 0.3978], ["Sr", 0.1715, 0.2775, 0.9112], ["N", 0.4158, 0.7211, 0.8374], ["O", 0.869, 0.6809, 0.6741], ["N", 0.8585, 0.3818, 0.3972], ["Sr", 0.3005, 0.0235, 0.5972], ["O", 0.5081, 0.0991, 0.1796], ["O", 0.7082, 0.8495, 0.1478], ["O", 0.1272, 0.416, 0.0434], ["O", 0.8818, 0.1569, 0.6372], ["O", 0.2053, 0.8439, 0.7804], ["Sr", 0.5399, 0.7963, 0.4879], ["Sr", 0.4105, 0.9436, 0.2389], ["Sr", 0.5597, 0.8909, 0.7563], ["N", 0.3453, 0.3272, 0.2196], ["O", 0.013, 0.1662, 0.9402], ["O", 0.6607, 0.7619, 0.8979], ["O", 0.5486, 0.5385, 0.9567], ["O", 0.5767, 0.8896, 0.3255], ["Sr", 0.0543, 0.7585, 0.6271], ["Sr", 0.7407, 0.9992, 0.2953], ["Sr", 0.4952, 0.4414, 0.1185], ["Sr", 0.2882, 0.5479, 0.9146], ["Sr", 0.4097, 0.1708, 0.8595], ["O", 0.3657, 0.1918, 0.5204], ["O", 0.3321, 0.526, 0.0973], ["O", 0.8515, 0.4954, 0.0281], ["Zr", 0.1742, 0.0001, 0.354], ["N", 0.2517, 0.4098, 0.7691], ["O", 0.0419, 0.0165, 0.2707], ["O", 0.9845, 0.9166, 0.7151], ["O", 0.9469, 0.7222, 0.9296], ["O", 0.7784, 0.4574, 0.739], ["Sr", 0.3273, 0.909, 0.9511], ["Sr", 0.9282, 0.5591, 0.8085], ["Sr", 0.6825, 0.6119, 0.6764], ["Sr", 0.7364, 0.0383, 0.5759], ["N", 0.0792, 0.4284, 0.5868], ["O", 0.2579, 0.6468, 0.5993], ["O", 0.1802, 0.6923, 0.006], ["O", 0.6196, 0.3654, 0.2658], ["N", 0.8195, 0.2032, 0.2173], ["O", 0.8575, 0.9225, 0.4343], ["Sr", 0.7948, 0.7013, 0.0564], ["Sr", 0.6497, 0.2148, 0.1041], ["O", 0.1095, 0.3506, 0.2807], ["Sr", 0.8133, 0.7422, 0.4977], ["Zr", 0.3774, 0.1908, 0.127], ["Sr", 0.0979, 0.0598, 0.0861], ["Sr", 0.1006, 0.0272, 0.8177], ["Zr", 0.579, 0.7653, 0.2136], ["Zr", 0.1766, 0.5163, 0.6771], ["O", 0.475, 0.0007, 0.8897], ["O", 0.2953, 0.0916, 0.2862]]}, "structure_after_r2scan": {"lattice_angstrom": [[12.436, -0.13, -0.05], [-0.13, 12.373, -0.454], [-0.05, -0.454, 12.508]], "sites_fractional": [["Sr", 0.235, 0.7304, 0.4312], ["Sr", 0.3019, 0.6904, 0.1704], ["O", 0.16, 0.9129, 0.489], ["Sr", 0.1062, 0.2496, 0.6536], ["O", 0.1117, 0.6304, 0.7878], ["N", 0.4028, 0.8375, 0.6166], ["O", 0.2226, 0.8568, 0.2797], ["Sr", 0.6136, 0.9708, 0.0096], ["O", 0.4609, 0.7205, 0.3043], ["Sr", 0.2878, 0.2495, 0.3927], ["N", 0.4839, 0.8021, 0.0765], ["Zr", 0.1062, 0.7643, 0.907], ["Sr", 0.8069, 0.5233, 0.2236], ["Zr", 0.5313, 0.6939, 0.944], ["O", 0.2311, 0.1292, 0.733], ["O", 0.4693, 0.2677, 0.022], ["O", 0.1385, 0.1435, 0.4673], ["N", 0.7014, 0.1908, 0.4451], ["O", 0.7512, 0.2634, 0.9487], ["Zr", 0.7482, 0.2918, 0.3272], ["Sr", 0.5577, 0.5525, 0.3454], ["O", 0.9267, 0.6749, 0.1968], ["Sr", 0.0018, 0.2259, 0.3428], ["Zr", 0.3215, 0.7439, 0.705], ["Sr", 0.0034, 0.0128, 0.5507], ["O", 0.1255, 0.9101, 0.9835], ["Sr", 0.5403, 0.1085, 0.3625], ["O", 0.6865, 0.8692, 0.6094], ["O", 0.6422, 0.6413, 0.4867], ["Sr", 0.6969, 0.4338, 0.908], ["Sr", 0.0372, 0.5723, 0.0785], ["Sr", 0.0092, 0.8124, 0.3107], ["Sr", 0.8435, 0.1379, 0.832], ["Sr", 0.9078, 0.2978, 0.0614], ["N", 0.2668, 0.134, 0.0032], ["O", 0.6561, 0.6405, 0.1982], ["O", 0.7226, 0.9905, 0.8565], ["Sr", 0.8349, 0.3442, 0.585], ["O", 0.0216, 0.7044, 0.4571], ["O", 0.1927, 0.5791, 0.286], ["Zr", 0.2142, 0.4267, 0.2137], ["Sr", 0.8302, 0.8427, 0.7954], ["Sr", 0.0371, 0.508, 0.429], ["Sr", 0.1635, 0.2912, 0.9415], ["N", 0.42, 0.7158, 0.8323], ["O", 0.8591, 0.6868, 0.6703], ["N", 0.8701, 0.3919, 0.3801], ["Sr", 0.302, 0.0051, 0.5971], ["O", 0.4989, 0.0901, 0.1626], ["O", 0.7167, 0.8651, 0.1382], ["O", 0.0913, 0.3837, 0.1072], ["O", 0.9087, 0.1709, 0.6425], ["O", 0.208, 0.8374, 0.7852], ["Sr", 0.5429, 0.8119, 0.4798], ["Sr", 0.3951, 0.9407, 0.2432], ["Sr", 0.5648, 0.8899, 0.7568], ["N", 0.3478, 0.3274, 0.2269], ["O", 0.0091, 0.1687, 0.9419], ["O", 0.6696, 0.7334, 0.8755], ["O", 0.5225, 0.5356, 0.9575], ["O", 0.5887, 0.9197, 0.3227], ["Sr", 0.0498, 0.7568, 0.6387], ["Sr", 0.7955, 0.0015, 0.2744], ["Sr", 0.4778, 0.4379, 0.1156], ["Sr", 0.3124, 0.5443, 0.9108], ["Sr", 0.392, 0.1743, 0.8554], ["O", 0.3589, 0.0509, 0.4208], ["O", 0.3011, 0.5053, 0.0943], ["O", 0.8527, 0.4992, 0.0257], ["Zr", 0.1855, 0.0095, 0.3597], ["N", 0.2279, 0.4012, 0.7831], ["O", 0.0405, 0.0191, 0.2856], ["O", 0.9816, 0.9279, 0.7162], ["O", 0.9511, 0.7256, 0.921], ["O", 0.7532, 0.4612, 0.732], ["Sr", 0.3322, 0.9075, 0.9519], ["Sr", 0.921, 0.5547, 0.7832], ["Sr", 0.6727, 0.6195, 0.6757], ["Sr", 0.7562, 0.0445, 0.5616], ["N", 0.0336, 0.4408, 0.6227], ["O", 0.2458, 0.6287, 0.5984], ["O", 0.1878, 0.6847, 0.0072], ["O", 0.6421, 0.3852, 0.2377], ["N", 0.8162, 0.192, 0.2102], ["O", 0.8642, 0.929, 0.4354], ["Sr", 0.8079, 0.7109, 0.051], ["Sr", 0.6428, 0.223, 0.0936], ["O", 0.1443, 0.3575, 0.3435], ["Sr", 0.8134, 0.7513, 0.4984], ["Zr", 0.3674, 0.1852, 0.1247], ["Sr", 0.1048, 0.0652, 0.1015], ["Sr", 0.1122, 0.0254, 0.8329], ["Zr", 0.5887, 0.7862, 0.2066], ["Zr", 0.1669, 0.5083, 0.6875], ["O", 0.4687, 0.0051, 0.8784], ["O", 0.26, 0.0953, 0.237]]}, "run_times": ["r²SCAN and HSE06 on the channel's crystal in our DFT code (8 atoms): 120 s on 16 vCPUs (Intel Xeon).", "melt, quench and vibrations of the glass with PET-MAD, 6 runs (96 atoms): 698 to 1,568 s each on 4 vCPUs (AMD EPYC, Intel Xeon).", "r²SCAN relaxation of the glass in our DFT code, with no result: 223 s on 16 vCPUs (AMD EPYC).", "r²SCAN relaxation of the glass in our DFT code, 5 runs (96 atoms): 232 to 1,030 s each on 16 vCPUs (AMD EPYC, Intel Xeon).", "levels of the glass in our DFT code, once with HSE06 and twice with dielectric-dependent PBE0, 5 runs (96 atoms): 337 to 606 s each on 16 vCPUs (AMD EPYC, Intel Xeon).", "melt and quench of the insulator on the channel with PET-MAD, 10 runs (218 atoms): 404 to 1,554 s each on 16 vCPUs (AMD EPYC, Intel Xeon).", "r²SCAN relaxation of the stack in our DFT code, 10 runs (218 atoms): 232 to 1,118 s each on 16 vCPUs (AMD EPYC, Intel Xeon)."]}